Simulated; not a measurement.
{"formula": "NaPbCuF6", "space_group": "P312", "property": "magnetic ground state among collinear orders", "method": {"name": "r²SCAN", "program": "dft", "known_error": "On insulators without a U in our tests, it told rightly whether a magnet has a net moment or is an antiferromagnet in 124 of 135, missed measured ordered moments by 0.4 μB on average, and gave an order to 9 of 22 that really have none. Its competing phases and elements may have used any of our builds. Put on one zero, their energies agreed within 0.13 meV per atom in nine of ten, but about one magnetic run in fifty ended in another state."}, "notes": ["The moments are spins alone, and a site's is that within a sphere whose radius is about 0.4 of its atom's shortest bond.", "The values with spin–orbit coupling rest on a further run, with no atom moved and the spins started along c. All the others leave it out."], "caution": "Some of these results are doubtful; see the notes after them.", "structure": {"cell": {"a": 5.468, "c": 5.046}, "sites": [["Na", "1a", 0, 0, 0], ["Pb", "1d", "1/3", "2/3", 0.5], ["Cu", "1e", "2/3", "1/3", 0], ["F", "6l", 0.3802, 0.0484, 0.7849]], "relaxed_in": "r²SCAN", "starting_structure": "a calculated one from the Alexandria database"}, "values": {"magnetic_order": "antiferromagnetic", "kind_of_order_is_decided_in_this_method": true, "net_moment_μB_per_formula_unit": 0.0, "site_moments_μB": {"Cu": [1.18, -1.18], "F": [0.12, -0.12]}, "with_spin_orbit": {"sizes_of_spin_moments_μB": {"Cu": 1.18}}, "without_it_on_the_same_k_points": {"sizes_of_spin_moments_μB": {"Cu": 1.18}}, "list_of_orders": [{"order": "the ground state's order (spins opposed in all of the Cu–Cu pairs at 5.05 Å and 2/3 at 5.47 Å)", "energy_meV_per_magnetic_atom": -19.6}, {"order": "spins opposed in all of the Cu–Cu pairs at 5.05 Å and none at 5.47 Å", "energy_meV_per_magnetic_atom": -17.0}, {"order": "spins opposed in none of the Cu–Cu pairs at 5.05 Å and 2/3 at 5.47 Å", "energy_meV_per_magnetic_atom": -14.3}, {"order": "spins opposed in half of the Cu–Cu pairs at 5.05 Å and 2/3 at 5.47 Å", "energy_meV_per_magnetic_atom": -13.7}, {"order": "parallel spins", "energy_meV_per_magnetic_atom": 0}]}, "ground_state": {"method": "r²SCAN", "program": "dft", "energy_above_hull_meV_per_atom": 31}, "notes_on_the_results": {"notes": ["By their coarse meshes of k-points, the list's energies can be several meV off.", "Spins are opposed in all of the Cu–Cu pairs at 5.05 Å and in 2/3 at 5.47 Å. The spins form alternating (101) layers, 3.5 Å apart.", "This is the lowest state found from six collinear starts. The list's distances and energies, per Cu, are from rougher runs with fewer k-points, on the structure relaxed from parallel spins. With the two compared states relaxed and with the full k-points, this state lies 21 meV per Cu below parallel spins. The list leaves out the state without moments, which lies at +887.", "By our own fit to the orders' energies, the couplings compete. So a non-collinear order, which this search leaves out, may be lower.", "Without a U, the gap in r²SCAN of a compound with moments on an open d shell can be several times too narrow."]}}